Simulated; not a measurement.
{"formula": "C18H10F8", "space_group": "P-1", "property": "effective masses", "method": {"name": "r²SCAN+rVV10 without spin–orbit coupling or phonons, as the bare bands' conductivity masses, averaged over each edge's carriers at 300 K", "program": "The DFT code and BoltzTraP2 26.3.1", "known_error": "We have no test on crystals of molecules or on bands as narrow as its electrons', whose masses depend strongly on the functional, and whose real carriers often hop as small polarons."}, "notes": ["A carrier's mass is the harmonic mean over directions.", "The distance to the next band is the least at one k-point, among the states within 0.1 eV of the edge.", "A density-of-states mass gives the effective density of states at 300 K, and can lie under the conductivity mass where a band isn't parabolic.", "Values are capped at 50 mₑ. A heavier mass is only rough, and the interpolation's noise can make it far too light.", "Coordinates of k are in the reciprocal axes of the conventional cell.", "The remaining notes are on the crystal's structure and ground state.", "In a crystal of molecules, the gap in r²SCAN+rVV10 was typically 35 to 45% narrower than by G₀W₀ in our tests."], "values": {"electron_mass_mₑ": 26, "electron_masses_by_direction_mₑ": {"at 10° from the normal to the bc plane": 12, "at 2° from [011]": 30, "at 25° from [01−1]": "over 50"}, "electron_density_of_states_mass_mₑ": 14, "effective_density_of_conduction_states_at_300_K_per_cm3": 1.3e+21, "conduction_bottom_at": "zone-boundary point k = (0, 0, 0.5)", "distance_to_the_next_conduction_band_eV": 0.76, "hole_mass_mₑ": 2.9, "hole_masses_by_direction_mₑ": {"at 15° from the normal to the bc plane": 1.2, "at 7° from [1−1−1]": 6.2, "at 22° from [01−1]": "over 50"}, "hole_density_of_states_mass_mₑ": 5.7, "effective_density_of_valence_states_at_300_K_per_cm3": 3.4e+20, "valence_top_at": "zone-boundary point k = (0.5, 0, −0.5)", "distance_to_the_next_valence_band_eV": 0.99}, "structure": {"cell": {"a": 4.716, "b": 7.601, "c": 10.931, "alpha": 104.68, "beta": 96.3, "gamma": 103.74}, "sites": [["C", "2i", 0.0374, 0.4042, 0.3531], ["C", "2i", 0.0536, 0.2554, 0.4014], ["C", "2i", 0.1205, 0.0087, 0.0487], ["C", "2i", 0.1581, 0.9178, 0.6421], ["C", "2i", 0.2012, 0.6216, 0.7427], ["C", "2i", 0.2117, 0.4591, 0.7957], ["C", "2i", 0.3281, 0.1749, 0.1078], ["C", "2i", 0.3929, 0.9414, 0.7378], ["C", "2i", 0.4232, 0.7959, 0.7915], ["H", "2i", 0.1312, 0.8801, 0.073], ["H", "2i", 0.14, 0.0321, 0.6024], ["H", "2i", 0.2093, 0.5366, 0.3894], ["H", "2i", 0.305, 0.2961, 0.0767], ["H", "2i", 0.4419, 0.923, 0.2285], ["F", "2i", 0.0178, 0.695, 0.2621], ["F", "2i", 0.2029, 0.5019, 0.9227], ["F", "2i", 0.2847, 0.2808, 0.495], ["F", "2i", 0.4606, 0.4023, 0.7819]], "relaxed_in": "r²SCAN+rVV10", "starting_structure": "a measured one from the Crystallography Open Database"}, "ground_state": {"method": "r²SCAN+rVV10", "program": "dft", "energy_above_hull_meV_per_atom": 262, "magnetic_order": "none"}, "notes_on_the_results": {"notes": ["Electrons, whose edge lies at the zone-boundary point k = (0, 0, 0.5): 12.4 mₑ at 10° from the normal to the bc plane, 29.5 at 2° from [011] and 340 at 25° from [01−1], with a harmonic mean of 25.5. Their density-of-states mass, with all bands and valleys, is 13.7 mₑ. At the edge's own wavevector, the next band lies 0.79 eV higher. Among the states within 0.1 eV of the edge, that vertical distance falls to about 0.76 eV.", "Holes, whose edge lies at the zone-boundary point k = (0.5, 0, −0.5): 1.16 mₑ at 15° from the normal to the bc plane, 6.17 at 7° from [1−1−1] and 1600 at 22° from [01−1], with a harmonic mean of 2.93. Their density-of-states mass, with all bands and valleys, is 5.73 mₑ. At the edge's own wavevector, the next band lies 1.26 eV lower. Among the states within 0.1 eV of the edge, that vertical distance falls to about 0.99 eV.", "The remaining notes are on the crystal's structure and ground state.", "Its volume ends 5% smaller than in the measured structure from which it began. The calculation leaves out thermal and zero-point expansion."]}, "run_times": {"this_property": ["r²SCAN+rVV10 single point with band energies, 5 runs (36 atoms, 30 k-points): from 14 s (bands at 86 k-points) to 44 s (bands at 320 k-points) on 16 vCPUs, summing to 1.9 min.", "BoltzTraP2, band interpolation and Boltzmann transport (36 atoms, 2 bands, 613 irreducible k-points): 8 s on 4 vCPUs (AMD EPYC).", "Together these used 31 vCPU-minutes."]}}